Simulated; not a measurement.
{"formula": "Al2IrO6", "space_group": "P4_2/mnm", "property": "magnetic moments under pressure", "method": {"name": "r²SCAN, from cells of slightly less and more volume with the shape and atoms relaxed, at 0 K", "program": "The DFT code (and the DFT code for the ground state's spin–orbit coupling)", "known_error": "In our tests of r²SCAN on three strongly magnetic metals, the net moment's fall with pressure was within 12% of the measured one in two of them, but three times too small in YFe₂, and in 29 crystals whose d ln m/d ln V was 1 or more, another meta-GGA found no magnetic order in half, and typically differed by a factor of two in the rest."}, "notes": ["The remaining notes are on the crystal's structure and ground state.", "The ground state's two gaps alone don't show whether spin–orbit coupling has inverted the bands.", "Without a U, r²SCAN can turn an insulating oxide or halide with moments into a metal.", "The magnetic orders were compared without spin–orbit coupling, which is strong on Ir, and can change which is lowest.", "r²SCAN can give a metal moments that are too large, or that the real one lacks, and can choose the wrong order."], "caution": "Some of these results are doubtful; see the notes after them.", "values": {"log_moment_slope_with_log_volume": null, "hydrostatic_bulk_modulus_GPa": 244}, "structure": {"cell": {"a": 4.398, "c": 8.813}, "sites": [["Al", "4e", 0, 0, 0.332], ["Ir", "2a", 0, 0, 0], ["O", "4f", 0.3031, 0.3031, 0], ["O", "8j", 0.301, 0.301, 0.3299]], "relaxed_in": "r²SCAN", "starting_structure": "a calculated one from the Alexandria database"}, "ground_state": {"method": "r²SCAN", "program": "The DFT code, and the DFT code for spin–orbit coupling, in r²SCAN's locally collinear form", "energy_above_hull_meV_per_atom": 42, "magnetic_order": "antiferromagnetic"}, "notes_on_the_results": {"notes": ["With 2% less and more volume (steps of 0.02 in ln V), and the shape and atoms relaxed, in the same magnetic order, the pressure changes by +5.09 and −4.66 GPa, which is a bulk modulus of 244 GPa. Each 1% of volume changes a by 0.36% and c by 0.28%.", "Spin–orbit coupling may invert the bands, and these values, which leave it out, could then be far off.", "The remaining notes are on the crystal's structure and ground state.", "Spin–orbit coupling takes the ground state's largest spin moment from 0.33 to 0.23 μB.", "The run with the coupling has a gap of 0.08 eV, and the ground state has none without it, where one under 0.05 eV counts as none.", "With spin–orbit coupling, Ir's spin density can point many ways within each atom, and r²SCAN has no unique form for that. The run with it takes the locally collinear form, which follows the spin's direction at each point. The gap and Ir's spin can depend strongly on that choice, and on the code. The projected form, which is the DFT code's default and takes only the spin along one axis, tends to give narrower gaps, and the multicollinear form wider ones. None is known to be the most accurate."]}, "run_times": {"this_property": ["r²SCAN relaxation in a fixed cell, 6 runs (36 atoms, 280 k-points, spin-polarised): from 27 s (1 step) to 70 s (4 steps) on 16 vCPUs (AMD EPYC), summing to 4.8 min."]}}